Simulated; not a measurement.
{"formula": "Tb7RhBr12", "space_group": "R-3", "property": "electronic permittivity and Born charges", "method": {"name": "HSE06 perturbation theory, with the ions held, on the structure from r²SCAN+rVV10", "program": "our DFT code", "known_error": "In our tests of HSE06 on 19 crystals without moments, the electronic permittivity was typically 2% from the measured one, and at worst 35% too low, but no tested crystal had 4f in the core."}, "notes": ["The remaining notes are on the crystal's structure and ground state.", "Tb is calculated as trivalent, with its 4f electrons held in the core, so their moment and levels are left out. Its PAW file is pslibrary's, regenerated with an added f projector that was set by agreement with VASP."], "caution": "Some of these results are doubtful; see the notes after them.", "structure": {"cell": {"a": 14.581, "c": 10.064}, "sites": [["Tb", "3a", 0, 0, 0], ["Tb", "18f", 0.0455, 0.1673, 0.3505], ["Rh", "3b", 0, 0, 0.5], ["Br", "18f", 0.0187, 0.5877, 0.1612], ["Br", "18f", 0.0495, 0.1798, 0.8434]], "relaxed_in": "r²SCAN+rVV10", "starting_structure": "a calculated one from the Materials Project"}, "values": {"electronic_permittivity": null, "refractive_index": null, "principal_refractive_indices": null, "birefringence": null, "reflectance_below_the_gap": null, "electronic_polarisability_Å3_per_formula_unit": null, "electronic_permittivity_tensor": null, "born_charges_e": null}, "ground_state": {"method": "r²SCAN+rVV10", "program": "our DFT code", "energy_above_hull_meV_per_atom": 7, "magnetic_order_without_4f_moments": "none"}, "notes_on_the_results": {"notes": ["The numbers that follow are only as calculated, and are too unsure to count as results. The response to a field didn't converge with the k-points of our usual mesh, and no finer one was run.", "Electronic permittivity ε∞, with the ions held: 5.67 in the plane of a and b and 8.63 along c, with a mean of 6.65. Well below the gap and above the vibrations, the mean gives a refractive index of 2.580, and the birefringence is 0.557, with the higher index for a field along c.", "Born charges in e, as means over directions: Tb1 +4.87 (principal values +2.43, +2.43 and +9.75), Tb2 +2.53 (principal values +1.79, +2.48 and +3.32), Rh −3.86, Br1 −1.43 (principal values −2.79, −1.00 and −0.51), Br2 −1.27 (principal values −2.12, −0.85 and −0.83).", "Where the gap without exact exchange is narrow or closed, as it is here, HSE06's electronic permittivity can be far off.", "The structure's stability wasn't tested in HSE06. In r²SCAN+rVV10 a vibration at Γ is imaginary, at 42i cm⁻¹.", "The remaining notes are on the crystal's structure and ground state.", "In r²SCAN+rVV10, a gap as narrow as this crystal's is often half the real one, or less."]}, "run_times": {"this_property": ["Our DFT code, HSE06 single point (20 atoms, 3×3×3 k-mesh): 2.5 min on 16 vCPUs (Intel Xeon).", "Our DFT code, HSE06 DFPT permittivity and Born charges with their ground state (20 atoms, 3×3×3 k-mesh): 4.2 h on 32 vCPUs (Intel Xeon).", "Together these used 135 vCPU-hours."]}}